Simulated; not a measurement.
{"formula": "K3CeU2S6", "space_group": "C2/m", "property": "relaxed structure and formation energy", "method": {"name": "r²SCAN+rVV10", "program": "dft", "known_error": "On compounds of Pa to Cm in our tests, with or without rVV10, it missed over 50 measured formation enthalpies by 0.07 to 0.08 eV per atom and 147 volumes by 2.2% on average. Its competing phases and elements may have used any of our builds. Put on one zero, their energies agreed within 0.13 meV per atom in nine of ten, but about one magnetic run in fifty ended in another state."}, "notes": ["A learned potential took the relaxation's first steps, and DFT finished it. No distortion of lower symmetry was looked for, except any that an order of spins or orbitals brings, so the crystal may be unstable against one.", "The values with spin–orbit coupling rest on a further run, with no atom moved and the spins started along c. All the others leave it out. With Pa to Cm we haven't tested the coupling's effect on the formation energy against measurement, and it can differ much between functionals and between programs.", "The hull is built from a list of measured and predicted phases of these elements, in the same method. Most of those were relaxed by a learned potential and then loosely by DFT, which in a few left the potential's cell as it was.", "In our tests the cohesive energies of Th to Cm missed by up to 1 eV per atom.", "A label such as K1 counts that element's sites, in the structure's order.", "The formation energy is relative to bcc K, fcc Ce, α-U and orthorhombic S₈.", "Our list of phases has no other structure of this formula, so none was compared.", "r²SCAN leaves the 4f electron of trivalent Ce at the Fermi level, which can make an insulator a metal. A partly filled 4f shell has several states in r²SCAN, and a calculation can end in one that is up to 0.1 eV per atom above the lowest.", "A partly filled 5f shell has several states in r²SCAN, and a calculation can end in one that is up to 0.1 eV per atom above the lowest, with another gap and another ranking of the magnetic orders.", "The moments on uranium are the spins alone, without the orbital moment, which opposes the spin and is usually as large or larger. The real moments on uranium, and their order, may be quite different, or they may vanish.", "Uranium has no stable isotope, so this crystal is radioactive.", "With spin–orbit coupling a gap in r²SCAN+rVV10 is usually too narrow, so it needn't be nearer the real one than the gap without.", "r²SCAN+rVV10 can choose the wrong magnetic order, or give one to a crystal that really has none.", "The moment on Ce is the spin alone, without the orbital moment, which opposes the spin and is usually larger."], "caution": "Some of these results are doubtful; see the notes after them.", "structure": {"cell": {"a": 7.201, "b": 12.472, "c": 7.675, "beta": 108.22}, "sites": [["K", "2a", 0, 0, 0], ["K", "4g", 0, 0.3348, 0], ["Ce", "2d", 0, 0.5, 0.5], ["U", "4h", 0, 0.1668, 0.5], ["S", "4i", 0.2315, 0, 0.7095], ["S", "8j", 0.2392, 0.3308, 0.71]], "relaxed_in": "r²SCAN+rVV10", "before_relaxation": {"source": "a calculated one from the Alexandria database", "space_group": "C2/m", "cell": {"a": 7.08, "b": 12.264, "c": 7.798, "beta": 107.63}, "sites": [["K", "2a", 0, 0, 0], ["K", "4g", 0, 0.3347, 0], ["Ce", "2d", 0, 0.5, 0.5], ["U", "4h", 0, 0.1668, 0.5], ["S", "4i", 0.2262, 0, 0.7051], ["S", "8j", 0.2396, 0.3289, 0.7051]]}}, "values": {"formation_energy_eV_per_atom": -1.901, "energy_above_hull_meV_per_atom": 0, "cohesive_energy_eV_per_atom": 5.03, "band_gap_eV": 0.12, "gap_is_direct": true, "least_direct_gap_eV": 0.12, "density_g_per_cm3": 4.7, "volume_Å3_per_atom": 27.28, "magnetic_order": "ferromagnetic", "kind_of_order_is_decided_in_this_method": false, "net_moment_μB_per_formula_unit": 7.0, "formation_energy_with_spin_orbit_eV_per_atom": -1.885, "band_gap_with_spin_orbit_eV": 0.0, "dimensions_of_bonding": 3, "is_polar": false, "nearest_neighbours_Å": {"U–S": 2.83, "Ce–S": 2.88, "K–S": 3.17}, "neighbours": {"K1": "6 S (2 at 3.17 and 4 at 3.21 Å) [KS₆ octahedron, angles 80 to 100°]", "K2": "6 S (2 at 3.18, 2 at 3.20 and 2 at 3.21 Å) [KS₆ octahedron, angles 80 to 100°]", "Ce": "6 S at 2.88 Å [CeS₆ octahedron, angles 86 to 94°]", "U": "6 S at 2.83 Å [US₆ octahedron, angles 85 to 94°]", "S1": "2 U at 2.83 Å, 1 Ce at 2.88 Å and 3 K (1 at 3.17 and 2 at 3.20 Å)", "S2": "2 U at 2.83 Å, 1 Ce at 2.88 Å and 3 K (1 at 3.18 and 2 at 3.21 Å)"}, "lowest_mixture_of_other_formulas": [{"formula": "KUS2", "space_group": "R-3m", "share_of_atoms": 0.667, "formation_energy_eV_per_atom": -1.777, "structure_is_from": "Alexandria"}, {"formula": "KCeS2", "space_group": "R-3m", "share_of_atoms": 0.333, "formation_energy_eV_per_atom": -2.144, "structure_is_from": "the Materials Project"}], "energy_above_that_mixture_meV_per_atom": -2}, "notes_on_the_results": {"notes": ["Through its 6 S, Ce shares edges with 6 U. Through its 6 S, U shares edges with 3 Ce and 3 U. That count leaves out K.", "The magnetic order is undecided, since an order that lay near or below parallel spins in rougher runs has no final run on this structure.", "The band gap is direct, at the zone-boundary point k = (0, 1, 0). Both edges of the gap belong to the majority spin. r²SCAN puts the filled 5f levels of uranium too high and the empty ones too low, so the real gap may be much wider than r²SCAN's. Here k is in the reciprocal axes of the conventional cell.", "With spin–orbit coupling any gap is at most 0.02 eV."]}, "run_times": {"relaxation_and_ground_state": ["The learned potential PET-OMat, first guess at the structure, which DFT may not use (12 atoms): 8 s on 4 vCPUs (AMD EPYC).", "r²SCAN+rVV10 single point (12 atoms, 40 k-points, spin-polarised): 10 min on 4 vCPUs (Intel Xeon).", "r²SCAN+rVV10 single point, 15 runs (spin-polarised): from 43 s (12 atoms, 144 k-points, light settings) to 16 min (24 atoms, 72 k-points, light settings) on 16 vCPUs, summing to 77 min.", "r²SCAN+rVV10 single point, 4 runs (24 atoms, spin-polarised): from 14 min to 18 min (both of those: 75 k-points) on 32 vCPUs (Intel Xeon), summing to 67 min.", "r²SCAN+rVV10 relaxation, with its SCF unconverged, 4 runs (spin-polarised): from 2.5 min (12 atoms, 135 k-points) to 7.6 min (24 atoms, 32 k-points) on 16 vCPUs (Intel Xeon), summing to 21 min.", "r²SCAN+rVV10 relaxation, 4 runs (spin-polarised): from 14 min (12 atoms, 135 k-points, 6 steps) to 21 min (24 atoms, 32 k-points, 4 steps) on 32 vCPUs (Intel Xeon), summing to 67 min.", "r²SCAN+rVV10 single point, 12 runs: from 10 s (12 atoms, 108 k-points, light settings) to 4.4 min (24 atoms, 144 k-points, spin-polarised) on 16 vCPUs, summing to 18 min.", "r²SCAN+rVV10 single point with band energies, 3 runs (12 atoms, spin-polarised): from 39 s (48 k-points, bands at 13 k-points) to 86 s (5×5×5 k-mesh, bands at 199 k-points) on 16 vCPUs (Intel Xeon), summing to 3.4 min.", "r²SCAN+rVV10+SOC single point with band energies (12 atoms, 48 k-points, bands at 13 k-points): 1.9 min on 16 vCPUs (Intel Xeon).", "Together these used 104 vCPU-hours."]}}